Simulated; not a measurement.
{"material": "A free film of wurtzite (P6₃mc) GaN with (0001) faces, 10 layers of cations thick, in a 2×2 cell, at its crystal's own lattice, with 1 × (N³⁻ added on the polarisation's positive face and N³⁻ taken off on its negative one) in the cell", "series": ["A free film of a compound in the phase wurtzite (P6₃mc) with (0001) faces, 10 layers of cations thick, in a 2×2 cell, at its crystal's own lattice, with 1 × (N³⁻ added on the polarisation's positive face and N³⁻ taken off on its negative one) in the cell. What changes is the compound.", "A free film of wurtzite (P6₃mc) GaN with (0001) faces, in a 2×2 cell, at its crystal's own lattice, with 1 × (N³⁻ added on the polarisation's positive face and N³⁻ taken off on its negative one) in the cell. What changes is the thickness.", "A free film of wurtzite (P6₃mc) GaN with (0001) faces, 10 layers of cations thick, in a 2×2 cell, at its crystal's own lattice. What changes is what cancels the polarisation's bound charge."], "method": "Plane-wave PAW DFT in VASP 6.6.1, with static nuclei and a 600 eV cutoff, on a neutral periodic film of Ga40N40 with 14 Å of vacuum and a dipole correction. It was cut from the crystal's r²SCAN+rVV10 structure (indexed on a cell of 3.185, 3.185 and 5.188 Å at 90.0°, 90.0° and 120.0°), with a face of 6.369 × 6.369 Å at 60.0°. Energies are on a 3×3 k-mesh. There is no vibrational energy, substrate or electrode. The learned potential PET-MAD, with an electrostatic term of ours, relaxed 738 arrangements of a face on 1 cut of the crystal, with the inside held, and then 24 whole films. With its steps, r²SCAN+rVV10 relaxed 2 structures, and this is the lowest that keeps the phase. The others ended +0.09 eV from it. No larger cell was searched, and no other phase unless the film fell into it. Its cations were cut only as they can be in the face's smallest cell. Every atom was free, with no symmetry. The other functionals' values are single points on that structure and on its crystal's. By our own marks, a film keeps its phase if at most a twentieth of its middle layers' bonds break, as few are new, and as vectors they lie within 0.28 Å of the crystal's on average. A bond that moves by over 1.2 Å counts as broken.", "known_errors": ["We have no measured energy for this sort of ending.", "The crystals' ionisation energies in HSE06, one-shot or self-consistent, against 9 from photoemission on oxides and GaN: 7% off on average (our mark is 10%), and 3 are too large in size; the changes between them are 71% off (mark 50%), and 24 of 27 go the right way. This missed our marks.", "A search with twice the effort, from another seed, found a lower form, by over 0.02 J/m², in 3 of 34 films with an ending or moved ions that keep their phase. The largest gain was 0.09 J/m², or 8% of their mean surface energy.", "The records give the forms so found, but a film with no such start may have missed as much.", "In PBEsol, Quantum ESPRESSO's energies for each area differ from VASP's by 1.1% on average, in 82 of our bare films.", "On average over the 22 of our bare GaN films that had both, one-shot HSE06 differs from self-consistent HSE06 by 0.2% in the energy for each area, +0.15 eV (+2.4%) in the ionisation energy and -0.00 eV (-0.1%) in the gap."], "doubts": ["Some of these results are doubtful; see the notes after them."], "thickness_at_the_crystal's_density_nm": 2.59, "r²SCAN+rVV10_phase": "Of the 80 bonds that its middle has as cut, it has broken 0, and it has made 0 new. As vectors they lie 0.01 Å from the crystal's. The coordination there is 4.0. So it keeps its phase.", "energies": {"about": "The film's energy over that of its crystal, for the area of its two faces, so it's their mean.", "surface_energy_J_per_m2": {"r²SCAN+rVV10": 3.041, "r²SCAN": 2.81, "PBEsol": 2.653, "LDA": 2.841, "spread_as_percent_of_the_main_value": 13}, "the_compound's_usual_phase": "wurtzite (P6₃mc)", "the_film's_energy_over_that_phase's_crystal_meV_per_cation": {"r²SCAN+rVV10": 333.5, "r²SCAN": 308.0, "PBEsol": 290.9, "LDA": 311.5}, "energy_of_the_change_from_the_bare_film_eV": {"for": "each pair of charges", "r²SCAN+rVV10": -2.303, "r²SCAN": -2.4, "PBEsol": -2.137, "LDA": -1.919, "methods_agree_on_the_sign": "yes"}}, "r²SCAN+rVV10_stress": {"about": "The film's stress beyond its crystal's, as the mean of its two faces. It's positive where a face would shrink, and x is along the cell's first axis.", "surface_stress_N_per_m": {"xx": -0.63, "yy": -0.64, "xy": 0.0}}, "r²SCAN+rVV10_polarisation": {"the_crystal's_bound_charge_by_formal_charges": "2.96 e on each face of the cell (135 μC/cm²), positive on the top", "opposite_charge_of_the_moved_ions_e": 3, "cations'_mean_shift_against_the_anions_along_x_y_and_the_normal_A": {"in_the_crystal": [0.0, 0.0, 0.64], "in_the_film's_middle": [0.0, 0.0, 0.628]}, "about_that_shift": "The film's is the crystal's, plus the mean change in each middle cation's offset from the centre of the 5 anions that are its nearest in the unstrained crystal.", "that_shift_in_the_middle_along_the_crystal's_as_percent_of_it": 98}, "levels_eV": {"the_top's_vacuum_over_the_bottom's": {"r²SCAN+rVV10": -1.02, "r²SCAN": -1.1, "PBEsol": -1.19, "LDA": -1.2}, "a_triplet's_energy_over_this_state_in_r²SCAN+rVV10": "about 0.9. "}, "r²SCAN+rVV10_structure": {"about": "Coordinations are Hoppe's effective ones, with their weighted bond lengths. An anion's charge is Bader's, with its hydrogens'. A face's anions are those down to 1.2 Å under its outer layer of cations.", "space_group_within_0.05_A": "Cm", "its_cut_leaves_two_like_faces": false, "the_crystal": {"coordination": 4.0, "bond_A": 1.949, "bader_charge_e": 1.62, "anions": ["8 N on 4 cations at 1.95 Å, -1.62 e"]}, "layers_of_cations_from_the_top": {"coordination": [3.7, 4.0, 4.0, 4.0, 4.0, 4.0, 4.0, 4.0, 4.0, 3.1], "bond_A": [1.966, 1.953, 1.948, 1.947, 1.947, 1.947, 1.947, 1.947, 1.944, 1.884], "bader_charge_e": [1.55, 1.61, 1.62, 1.62, 1.62, 1.62, 1.62, 1.62, 1.62, 1.48]}, "spacings_between_them_A": [2.608, 2.595, 2.59, 2.589, 2.588, 2.588, 2.59, 2.592, 2.589], "their_changes_from_the_crystal's_percent": [0.5, 0.0, -0.2, -0.2, -0.2, -0.2, -0.2, -0.1, -0.2], "each_face's_anions_and_any_foreign_ones_inside": {"top": ["1 N on 3 cations at 1.99 Å, -1.38 e", "4 N on 4 cations at 1.97 Å, -1.58 e"], "bottom": ["3 N on 3 cations at 1.86 Å, -1.49 e"]}, "cell_A": [[6.369, 0.0, 0.0], [3.185, 5.516, 0.0], [0.0, 0.0, 39.2]], "fractional_positions": {"N": "0.5016 0.4961 0.8209; 0.1683 0.1627 0.7817; 0.1645 0.6646 0.7696; 0.6701 0.6646 0.7696; 0.6701 0.1590 0.7696; 0.3313 0.8367 0.7062; 0.3313 0.3259 0.7062; 0.8421 0.3259 0.7062; 0.8349 0.8295 0.7046; 0.1699 0.6623 0.6399; 0.6672 0.1651 0.6399; 0.6672 0.6624 0.6399; 0.1681 0.1632 0.6392; 0.8344 0.8307 0.5739; 0.3346 0.3307 0.5736; 0.3346 0.8303 0.5736; 0.8343 0.3307 0.5736; 0.1673 0.6645 0.5077; 0.6677 0.1642 0.5076; 0.6677 0.6646 0.5076; 0.1676 0.1644 0.5076; 0.8342 0.3311 0.4417; 0.3342 0.8309 0.4416; 0.3342 0.3311 0.4416; 0.8344 0.8310 0.4416; 0.1675 0.1643 0.3757; 0.6676 0.6643 0.3757; 0.6676 0.1643 0.3757; 0.1676 0.6643 0.3754; 0.8342 0.3310 0.3097; 0.3348 0.3298 0.3095; 0.3348 0.8315 0.3095; 0.8331 0.8315 0.3095; 0.1675 0.6643 0.2445; 0.6693 0.1662 0.2435; 0.1639 0.1661 0.2435; 0.6693 0.6608 0.2435; 0.8402 0.8281 0.1791; 0.3311 0.8280 0.1791; 0.3310 0.3372 0.1791", "Ga": "0.7995 0.3471 0.7924; 0.3526 0.3471 0.7924; 0.3526 0.7940 0.7924; 0.8349 0.8294 0.7767; 0.1683 0.1628 0.7271; 0.1707 0.6616 0.7203; 0.6670 0.6615 0.7203; 0.6670 0.1654 0.7203; 0.3330 0.8335 0.6560; 0.3329 0.3280 0.6560; 0.8385 0.3280 0.6560; 0.8347 0.8300 0.6551; 0.1687 0.6635 0.5898; 0.6674 0.1649 0.5898; 0.6674 0.6635 0.5898; 0.1679 0.1639 0.5894; 0.8342 0.8311 0.5238; 0.3343 0.3312 0.5236; 0.3343 0.8310 0.5236; 0.8341 0.3312 0.5236; 0.1674 0.6644 0.4577; 0.6676 0.1642 0.4576; 0.6676 0.6645 0.4576; 0.1676 0.1644 0.4576; 0.8342 0.3310 0.3917; 0.3341 0.8309 0.3916; 0.3341 0.3312 0.3916; 0.8344 0.8309 0.3916; 0.1678 0.1641 0.3257; 0.6674 0.6646 0.3257; 0.6674 0.1642 0.3257; 0.1676 0.6643 0.3253; 0.8341 0.3311 0.2598; 0.3322 0.3349 0.2594; 0.3322 0.8290 0.2594; 0.8382 0.8291 0.2593; 0.6460 0.1431 0.1937; 0.2102 0.1431 0.1937; 0.6461 0.7072 0.1937; 0.1675 0.6645 0.1926"}}, "notes_on_the_results": {"doubts": ["The gap of the film is closed in r²SCAN+rVV10, so electrons may have moved between its faces or into empty states. Its k-mesh is then too coarse, so its energies and the vacuum's step are unsure, and no band edge is given."]}, "run_times": ["a crystal's r²SCAN+rVV10 relaxation in VASP, with steps from PET-MAD (4 atoms): 391 s on 8 vCPUs (AMD EPYC).", "a search of the faces with the learned potential PET-MAD, 5 runs (20 to 80 atoms): 58 to 205 s each on 16 vCPUs (Intel Xeon).", "a film's r²SCAN+rVV10 relaxation in VASP, with steps from PET-MAD, 4 runs (80 atoms): 2,032 to 5,023 s each on 32 vCPUs (AMD EPYC, Intel Xeon).", "relaxations with the learned potential PET-MAD (80 atoms): 27 s on 8 vCPUs (Intel Xeon).", "a film's single points in VASP, in r²SCAN+rVV10, r²SCAN, PBEsol and the LDA, with Bader's charges by critic2 (80 atoms): 8,175 s on 32 vCPUs (AMD EPYC).", "a film's r²SCAN+rVV10 single point in VASP, as a triplet (80 atoms): 7,214 s on 32 vCPUs (AMD EPYC).", "a crystal's single points in VASP, in r²SCAN+rVV10, r²SCAN, PBEsol and the LDA, with Bader's charges by critic2 (16 atoms): 402 s on 16 vCPUs (AMD EPYC).", "a crystal's single points in VASP, in r²SCAN+rVV10, r²SCAN, PBEsol and the LDA, with Bader's charges by critic2, 2 runs (4 atoms): 160 to 286 s each on 8 vCPUs (AMD EPYC).", "a film's r²SCAN+rVV10 relaxation in VASP, with steps from PET-MAD, 3 runs (20 atoms): 852 to 2,409 s each on 16 vCPUs (Intel Xeon).", "a film's single points in VASP, in r²SCAN+rVV10, r²SCAN, PBEsol and the LDA, with Bader's charges by critic2 (20 atoms): 1,951 s on 16 vCPUs (Intel Xeon).", "a film's r²SCAN+rVV10 single point in VASP, as a triplet (20 atoms): 1,007 s on 16 vCPUs (Intel Xeon).", "a crystal's one-shot HSE06 single point in VASP, after one in r²SCAN+rVV10 (4 atoms): 320 s on 8 vCPUs (AMD EPYC).", "a crystal's one-shot HSE06 single point in VASP, after one in r²SCAN+rVV10 (16 atoms): 633 s on 16 vCPUs (AMD EPYC)."]}